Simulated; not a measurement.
{"formula": "SrS3", "space_group": "P-42_1m", "property": "quasiparticle band gap", "method": {"name": "G₀W₀ from r²SCAN, without phonons or spin–orbit coupling, but for the values that name the coupling", "program": "dft", "known_error": "In our tests on 44 semiconductors without heavy atoms, none an oxide, G₀W₀ from r²SCAN missed the measured band gap by 0.15 eV on average, and was more often too wide."}, "notes": ["For the gap with spin–orbit coupling, each band edge is moved as the coupling moves it in r²SCAN.", "Excitons absorb light below this gap: by some tens of meV in a covalent semiconductor, by up to several tenths of an eV in an oxide, and by 1 to 4 eV where molecular ions or separate groups, such as NO₂⁻ or VO₄³⁻, hold them.", "The DFT code gives the quasiparticle levels, and our own scripts extrapolate them in plane waves and k-points and interpolate them onto a denser mesh of k-points.", "Coordinates of k are in the reciprocal axes of the conventional cell."], "caution": "The crystal's structure or ground state is in some doubt; see the notes after the results.", "structure": {"cell": {"a": 6.752, "c": 3.961}, "sites": [["Sr", "2a", 0, 0, 0], ["S", "2c", 0, 0.5, 0.1936], ["S", "4e", 0.1846, 0.6846, 0.4734]], "relaxed_in": "r²SCAN", "starting_structure": "a calculated one from the Materials Cloud three-dimensional crystals database, as copied in the data set Massive Atomic Diversity"}, "values": {"band_gap_eV": 3.17, "gap_type": "direct, or nearly so", "valence_top_at": "Γ", "conduction_bottom_at": "Γ", "least_direct_gap_eV": 3.17, "numerical_error_eV": 0.06, "quasiparticle_weight_at_valence_top": 0.77, "quasiparticle_weight_at_conduction_bottom": 0.79, "gap_between_the_same_states_in_r²SCAN_eV": 1.87, "gap_between_the_same_states_with_bare_exchange_eV": 8.9, "band_gap_with_spin_orbit_eV": 3.16, "least_direct_gap_with_spin_orbit_eV": 3.16}, "ground_state": {"method": "r²SCAN", "program": "dft", "energy_above_hull_meV_per_atom": 40, "band_gap_eV": 1.87, "magnetic_order": "none"}, "notes_on_the_results": {"notes": ["Other k-points, in another valley or along a flat band, lie so near an edge in energy that whether the gap is direct is too close to tell. Taken at face value, the valence band is 0.03 eV lower at a point near k = (0.3, 0, 0) than at Γ, and the conduction band is 0.03 eV higher at a point near k = (0, 0, 0.17) than at Γ.", "On 32 k-points, with the screening and the empty bands cut off at 100 eV, G₀W₀'s gap is an unconverged 3.05 eV. Extrapolating the mesh, from 16 and 32 points, changes that by +0.01 eV. Extrapolating the basis, by runs with harder PAW files and cutoffs of up to 260 eV on a coarser mesh, and by a remainder that is fitted to higher cutoffs in small cells, changes it by +0.11 eV. The numerical error is about ±0.06 eV, mostly from the basis.", "Spin–orbit coupling changes r²SCAN's gap by under 0.02 eV.", "The remaining notes are on the crystal's structure and ground state.", "Another structure of this formula, one from the Materials Project in space group Aea2, lies 7 meV per atom below the crystal."]}, "run_times": {"this_property": ["G₀W₀@r²SCAN quasiparticle energies with their ground state, 6 runs (8 atoms): from 7 s (2 k-points, 438 bands, 100 eV screening cutoff) to 37 s (32 k-points, 438 bands, 100 eV screening cutoff) on 4 vCPUs (AMD EPYC), summing to 2.1 min.", "r²SCAN single point with band energies (8 atoms, 48 k-points, bands at 5 k-points): 8 s on 4 vCPUs (AMD EPYC).", "r²SCAN+SOC single point with band energies (8 atoms, 48 k-points, with a search for the band edges over many further k-points): 8 s on 16 vCPUs (AMD EPYC).", "r²SCAN single point with band energies (8 atoms, 48 k-points, bands at 1 k-point): 6 s on 4 vCPUs (AMD EPYC).", "Together these used 11 vCPU-minutes."]}}